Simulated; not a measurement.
{"formula": "Ag6AuF12", "space_group": "P-1", "property": "Bader charges", "method": {"name": "r²SCAN, with Bader's analysis of the density", "program": "our DFT code", "known_error": "In our tests on over 100 crystals, our DFT code's and VASP's mean charges of an element differed by 0.01 e in the median, and by about 0.3 e at most, in perchlorates, where our DFT code's match a calculation with all the electrons."}, "notes": ["Sites are numbered by element in the order of the structure's list, and are given only where an element's atoms differ by 0.05 e or more.", "A Bader charge is not an oxidation state: in a salt it's usually smaller, and in an alloy it also counts how the atoms share the space.", "Our own script averages the atoms' charges, and gives any maximum of the density on a bond between two like atoms of a non-metal or metalloid to those atoms.", "The values leave out spin–orbit coupling.", "The remaining notes are on the crystal's structure and ground state.", "r²SCAN can choose the wrong magnetic order, or give one to a crystal that really has none."], "caution": "The crystal's structure or ground state is in some doubt; see the notes after the results.", "structure": {"cell": {"a": 6.541, "b": 6.545, "c": 7.154, "alpha": 100.49, "beta": 102.78, "gamma": 97.16}, "sites": [["Ag", "2i", 0.1374, 0.3074, 0.5998], ["Ag", "2i", 0.311, 0.599, 0.1407], ["Ag", "2i", 0.3984, 0.8429, 0.6719], ["Au", "1a", 0, 0, 0], ["F", "2i", 0.0509, 0.8984, 0.6465], ["F", "2i", 0.0541, 0.2914, 0.9715], ["F", "2i", 0.1485, 0.5881, 0.3813], ["F", "2i", 0.305, 0.9887, 0.0739], ["F", "2i", 0.3421, 0.5429, 0.8291], ["F", "2i", 0.4165, 0.1925, 0.5821]], "relaxed_in": "r²SCAN", "starting_structure": "a calculated one from the Alexandria database"}, "values": {"mean_charges_e": {"Ag": 1.04, "Au": 1.54, "F": -0.65}, "charges_of_unlike_sites_e": {"Ag1": 1.26, "Ag2": 0.98, "Ag3": 0.89, "F1": -0.66, "F2": -0.61, "F3": -0.67, "F4": -0.61, "F5": -0.67, "F6": -0.68}, "mean_basin_volumes_Å3": {"Ag": 18.0, "Au": 16.8, "F": 13.7}}, "ground_state": {"method": "r²SCAN", "program": "our DFT code", "energy_above_hull_meV_per_atom": 38, "magnetic_order": "ferromagnetic", "kind_of_order_is_decided_in_this_method": false}, "notes_on_the_results": {"notes": ["The remaining notes are on the crystal's structure and ground state.", "The magnetic order is undecided, since the lowest states are too close to rank with confidence.", "Without a U, the gap in r²SCAN of a compound with moments on an open d shell can be several times too narrow."]}, "run_times": {"this_property": ["Our DFT code, r²SCAN single point with Bader charges (19 atoms, 336 k-points, spin-polarised): 2.1 min on 16 vCPUs (AMD EPYC)."]}}